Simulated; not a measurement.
{"material": "amorphous SiO₂/largely crystalline HfO₂ with an oxide layer of 50% Nb and 50% W", "family": "dipole layers between amorphous silica and largely crystalline hafnia", "design": {"dopant": "W", "codopant": "Nb", "share": 50}, "added_cations_1e14_per_cm2": {"Nb": 3.63, "W": 3.63}, "method": "Learned potentials made this structure. NEP89 quenched the two films, and PET-MAD relaxed them, and then, with every mass set to 25 u, melted the middle of the stack at 5000 K, held it at 3200 K for 4.5 ps, cooled it to 1400 K in 9 ps and then to 100 K, and relaxed it. r²SCAN at 500 eV (PAW, Γ point, dipole correction) then relaxed it for up to 12 steps, towards 0.12 eV/Å. Atoms tagged 0 stayed where the potentials put them, and those tagged 2 moved as one body. The undoped stacks' and crystalline oxides' values were calculated beforehand in the DFT code, with the same PAW files. A threshold shift is the vacuum step of a blank, which is the same stack with a layer of HfO₂, less this stack's.", "check_against_measurements": "This method missed its check: for six elements, differences between mean shifts were 0.32 V off, where 0.25 was allowed and predicting no change gives 0.44. That supports a large change's direction, and not its size. The other quantities are unchecked. No measured shift was compared for Nb. No measured shift was compared for W.", "limits": "There is no silicon channel, gate metal or fixed charge, and the layer was put at the interface by hand. The potentials have no explicit long-range electrostatics. PET-MAD's energies favour large dipoles more than r²SCAN's do, so it probably exaggerates differences between layers. The slab's free faces can set its gap. The melt's height is fixed by an assumed volume for each oxide, which the added thickness mostly repeats.", "note": "This is one small glass. Its step scatters from glass to glass by 0.6 to 1.2 V, depending on the layer, so only the mean of many is a prediction. A state's shares are as the DFT code divides it among the atoms, and another division would give other shares.", "zero_of_the_shifts": "The blank only adds HfO₂ to HfO₂, which should shift nothing, yet its vacuum step lies 0.26 ± 0.05 V from that of the stack with no layer, for an unknown cause. So the zero of these shifts is unsure by about that much, and those from the blank were mostly more negative than the measured ones. This layer's mean shift is negative from the blank and positive from the stack with no layer, so the calculation doesn't show which way it moves a threshold.", "threshold_shift_of_all_cells_V": {"mean": -0.251, "standard_error": 0.067, "cells": 125, "mean_from_the_stack_with_no_layer": 0.015}, "r2SCAN": {"vacuum_step_hafnia_less_silica_eV": -1.278, "slab_gap_eV": 2.799, "highest_filled_state_shares": {"O": 0.96, "Si": 0.0, "Hf": 0.04, "W": 0.0, "Nb": 0.0}, "lowest_empty_state_shares": {"O": 0.38, "Si": 0.02, "Hf": 0.0, "W": 0.42, "Nb": 0.18}, "threshold_shift_V": -0.425, "largest_force_left_eV_per_angstrom": 0.081, "dopants": {"Nb": {"effective_coordination_number": 4.8, "oxygen_bond_angstrom": 1.932, "share_of_its_oxygens_on_Si": 0.33, "share_of_its_oxygens_on_Hf": 0.38}, "W": {"effective_coordination_number": 4.96, "oxygen_bond_angstrom": 1.858, "share_of_its_oxygens_on_Si": 0.3, "share_of_its_oxygens_on_Hf": 0.45}}, "Si_O_Si_bridges": 39, "oxygens_on_one_Si": 18, "O_O_bonds": 0}, "structure_from_the_learned_potentials": {"cell_angstrom": [10.5, 10.5, 30.0], "elements": "O O O O O Si Si Si Si O Si Si O O O O O O O O Si Si O O Si Si O O O O Si O O Si Si O O Si O O Si Si Si Si O Si O O O O O O Si Si O O O Si O O O O O Si O O O O O Si O O Hf O Hf Hf Hf Hf O O O O O O O O O O O Hf O O O O O O O O O O O O O O Hf Hf Hf O O O O O Hf Hf Hf O O O O O Hf Hf Hf Hf Hf Hf O Hf O Hf Hf O O O O O Hf Hf O O Hf O O O O O W O O O O O W O O O O O O Nb O O O W Nb Nb O O O O O Nb W O", "tags": "011010011110010011100101011000111100001111111011100001110000000000111001221111211121211221222121121212211212212121211212122122221122111121222112111111111111111111111111111111", "positions_angstrom": [[1.5, 6.109, 8.492], [0.016, 2.267, 10.834], [6.27, 3.07, 13.019], [9.453, 1.032, 5.165], [10.384, 5.321, 11.739], [4.208, 8.184, 6.17], [9.647, 2.476, 5.96], [5.752, 6.763, 13.432], [9.178, 6.206, 11.13], [4.169, 9.967, 10.989], [8.402, 4.336, 9.189], [3.072, 6.487, 8.359], [7.533, 4.379, 7.862], [1.563, 3.341, 12.335], [8.498, 3.562, 5.547], [2.8, 2.696, 7.484], [2.33, 1.808, 9.809], [2.55, 6.288, 12.26], [4.296, 4.399, 11.627], [9.347, 2.106, 7.523], [7.524, 4.675, 6.275], [0.354, 4.314, 12.943], [7.769, 8.031, 7.604], [4.388, 6.768, 14.321], [6.704, 9.218, 7.634], [10.456, 6.35, 8.653], [0.048, 6.64, 16.89], [3.265, 4.152, 5.4], [8.193, 6.123, 5.891], [9.105, 8.671, 5.364], [1.55, 2.048, 11.254], [1.294, 1.266, 19.054], [9.135, 0.479, 9.668], [7.093, 0.353, 11.961], [9.963, 10.041, 5.677], [0.976, 9.902, 5.157], [5.645, 8.907, 6.449], [2.952, 1.328, 8.349], [8.287, 1.452, 12.041], [6.374, 0.662, 10.543], [4.68, 3.371, 12.845], [3.902, 5.967, 11.386], [9.034, 1.776, 10.644], [9.194, 7.564, 16.703], [8.004, 5.374, 10.378], [2.338, 2.895, 5.928], [0.747, 2.75, 15.774], [3.648, 6.464, 9.877], [5.218, 6.781, 11.908], [3.351, 7.867, 7.523], [0.69, 3.065, 5.796], [9.98, 10.101, 7.299], [4.397, 5.188, 6.038], [5.178, 10.38, 9.777], [5.846, 9.12, 9.02], [1.91, 7.843, 15.238], [5.934, 4.643, 5.835], [2.359, 10.478, 5.772], [3.961, 5.355, 7.606], [3.424, 9.337, 5.35], [2.252, 0.192, 7.404], [2.692, 1.472, 5.178], [4.458, 0.77, 8.613], [8.807, 7.499, 6.497], [10.143, 7.243, 7.36], [4.354, 6.725, 5.423], [9.866, 4.834, 8.685], [8.212, 2.901, 9.855], [4.038, 1.938, 12.435], [9.003, 0.622, 8.08], [7.481, 0.161, 7.651], [8.429, 6.956, 12.345], [3.972, 4.948, 24.414], [5.122, 3.197, 24.839], [5.626, 7.204, 17.932], [10.477, 10.11, 18.675], [2.57, 8.398, 20.597], [2.607, 8.654, 17.005], [10.372, 3.206, 24.843], [9.316, 1.178, 19.331], [4.299, 7.488, 19.77], [1.062, 7.122, 21.186], [2.68, 3.204, 24.79], [4.029, 1.842, 19.508], [5.442, 4.948, 23.025], [6.639, 6.91, 21.216], [8.932, 7.595, 15.089], [5.441, 8.45, 23.022], [10.368, 10.206, 24.838], [2.609, 1.309, 20.675], [7.926, 10.204, 24.788], [7.968, 8.454, 22.831], [5.443, 1.451, 23.02], [8.895, 4.761, 15.972], [2.677, 10.201, 24.785], [7.966, 9.911, 14.542], [1.428, 2.936, 21.065], [2.721, 1.456, 22.83], [9.484, 9.023, 17.298], [2.719, 8.455, 22.826], [1.517, 10.101, 21.164], [5.119, 10.2, 24.835], [5.117, 6.698, 24.838], [5.929, 0.752, 16.024], [7.622, 1.566, 20.536], [1.307, 10.206, 23.312], [4.938, 1.08, 17.951], [7.97, 4.952, 22.833], [10.368, 6.703, 24.839], [4.118, 9.772, 20.821], [7.925, 6.707, 24.788], [0.822, 5.29, 14.202], [6.561, 3.2, 23.313], [7.637, 3.859, 14.182], [1.31, 3.207, 23.314], [4.013, 9.857, 17.614], [1.636, 8.706, 18.768], [7.972, 1.456, 22.832], [6.078, 8.533, 16.28], [7.929, 3.204, 24.79], [0.014, 2.854, 19.623], [3.97, 8.449, 24.411], [9.22, 8.453, 24.416], [7.572, 4.871, 20.518], [6.556, 6.7, 23.314], [9.223, 4.953, 24.417], [2.676, 6.705, 24.781], [3.975, 1.45, 24.414], [9.124, 6.06, 20.273], [4.026, 5.359, 15.61], [6.558, 10.202, 23.313], [0.191, 8.455, 23.026], [6.618, 1.285, 18.887], [10.419, 8.412, 13.12], [7.917, 6.735, 17.339], [6.416, 5.516, 18.883], [9.224, 1.455, 24.417], [9.552, 7.658, 21.226], [0.193, 1.459, 23.026], [2.721, 4.95, 22.828], [1.306, 6.704, 23.31], [6.492, 8.702, 19.012], [5.738, 5.528, 16.596], [0.191, 4.954, 23.024], [6.538, 3.183, 21.164], [8.996, 3.255, 20.816], [8.601, 8.469, 13.456], [0.274, 4.082, 18.056], [6.761, 10.212, 21.22], [2.306, 4.934, 16.486], [6.728, 5.549, 13.887], [6.593, 8.11, 13.729], [7.441, 4.756, 17.194], [1.312, 10.457, 16.722], [9.927, 7.114, 9.997], [8.016, 9.491, 11.992], [8.105, 3.838, 18.558], [4.126, 3.914, 14.279], [3.45, 2.16, 16.834], [5.722, 8.628, 20.652], [4.309, 9.671, 14.456], [5.954, 0.219, 13.099], [1.861, 0.672, 12.05], [1.995, 1.51, 16.023], [1.644, 7.498, 13.456], [3.604, 0.111, 12.697], [3.783, 7.06, 17.106], [9.458, 3.613, 13.431], [6.88, 3.397, 16.078], [2.567, 8.88, 12.823], [2.555, 0.999, 14.475], [0.486, 4.854, 16.385], [6.062, 9.803, 15.012], [9.522, 9.102, 20.058]]}, "structure_after_r2SCAN": {"cell_angstrom": [10.5, 10.5, 30.0], "elements": "O O O O O Si Si Si Si O Si Si O O O O O O O O Si Si O O Si Si O O O O Si O O Si Si O O Si O O Si Si Si Si O Si O O O O O O Si Si O O O Si O O O O O Si O O O O O Si O O Hf O Hf Hf Hf Hf O O O O O O O O O O O Hf O O O O O O O O O O O O O O Hf Hf Hf O O O O O Hf Hf Hf O O O O O Hf Hf Hf Hf Hf Hf O Hf O Hf Hf O O O O O Hf Hf O O Hf O O O O O W O O O O O W O O O O O O Nb O O O W Nb Nb O O O O O Nb W O", "tags": "011010011110010011100101011000111100001111111011100001110000000000111001221111211121211221222121121212211212212121211212122122221122111121222112111111111111111111111111111111", "positions_angstrom": [[1.5, 6.109, 8.492], [0.063, 2.235, 10.861], [6.356, 3.083, 12.884], [9.453, 1.032, 5.165], [10.496, 5.376, 11.714], [4.208, 8.184, 6.17], [9.647, 2.476, 5.96], [5.893, 6.739, 13.356], [9.242, 6.203, 11.111], [4.215, 9.96, 10.983], [8.418, 4.335, 9.183], [3.072, 6.487, 8.359], [7.533, 4.379, 7.862], [1.647, 3.353, 12.289], [8.498, 3.562, 5.547], [2.8, 2.696, 7.484], [2.353, 1.792, 9.81], [2.688, 6.258, 12.252], [4.377, 4.382, 11.51], [9.347, 2.106, 7.523], [7.524, 4.675, 6.275], [0.436, 4.315, 12.889], [7.769, 8.031, 7.604], [4.548, 6.758, 14.256], [6.704, 9.218, 7.634], [10.462, 6.354, 8.643], [0.141, 6.587, 16.814], [3.265, 4.152, 5.4], [8.193, 6.123, 5.891], [9.105, 8.671, 5.364], [1.604, 2.032, 11.259], [1.54, 1.17, 18.887], [9.163, 0.486, 9.664], [7.138, 0.334, 11.903], [9.963, 10.041, 5.677], [0.976, 9.902, 5.157], [5.645, 8.907, 6.449], [2.952, 1.328, 8.349], [8.32, 1.439, 12.038], [6.409, 0.67, 10.501], [4.763, 3.363, 12.73], [4.01, 5.959, 11.332], [9.078, 1.775, 10.648], [9.304, 7.517, 16.605], [8.056, 5.363, 10.391], [2.338, 2.895, 5.928], [0.886, 2.723, 15.714], [3.682, 6.499, 9.857], [5.352, 6.74, 11.833], [3.351, 7.867, 7.523], [0.69, 3.065, 5.796], [9.98, 10.101, 7.299], [4.397, 5.188, 6.038], [5.198, 10.385, 9.761], [5.852, 9.112, 9.018], [2.021, 7.772, 15.136], [5.934, 4.643, 5.835], [2.359, 10.478, 5.772], [3.961, 5.355, 7.606], [3.424, 9.337, 5.35], [2.252, 0.192, 7.404], [2.692, 1.472, 5.178], [4.458, 0.77, 8.613], [8.807, 7.499, 6.497], [10.143, 7.243, 7.36], [4.354, 6.725, 5.423], [9.874, 4.839, 8.666], [8.263, 2.905, 9.863], [4.128, 1.928, 12.327], [9.003, 0.622, 8.08], [7.481, 0.161, 7.651], [8.49, 6.95, 12.318], [4.225, 4.765, 24.265], [5.375, 3.014, 24.69], [5.819, 7.105, 17.822], [10.701, 9.997, 18.541], [2.789, 8.252, 20.422], [2.849, 8.664, 16.826], [10.625, 3.024, 24.694], [9.554, 1.039, 19.228], [4.528, 7.35, 19.611], [1.322, 6.95, 21.02], [2.933, 3.022, 24.641], [4.28, 1.794, 19.452], [5.696, 4.765, 22.876], [6.832, 6.707, 21.08], [9.042, 7.604, 14.994], [5.695, 8.267, 22.873], [10.622, 10.023, 24.689], [2.833, 1.18, 20.531], [8.18, 10.021, 24.639], [8.222, 8.271, 22.682], [5.696, 1.268, 22.871], [9.032, 4.687, 15.878], [2.931, 10.019, 24.636], [8.062, 9.93, 14.455], [1.65, 2.786, 20.946], [2.975, 1.274, 22.681], [9.617, 8.971, 17.2], [2.973, 8.272, 22.677], [1.748, 9.947, 20.996], [5.372, 10.018, 24.686], [5.37, 6.516, 24.688], [6.07, 0.741, 15.91], [7.853, 1.401, 20.396], [1.561, 10.024, 23.163], [5.14, 1.086, 17.846], [8.224, 4.77, 22.684], [10.621, 6.52, 24.69], [4.348, 9.608, 20.698], [8.179, 6.524, 24.639], [0.903, 5.243, 14.169], [6.814, 3.018, 23.164], [7.723, 3.803, 14.072], [1.564, 3.024, 23.165], [4.207, 9.882, 17.541], [1.887, 8.611, 18.586], [8.225, 1.273, 22.683], [6.224, 8.509, 16.205], [8.182, 3.021, 24.641], [0.236, 2.735, 19.504], [4.223, 8.267, 24.262], [9.474, 8.27, 24.267], [7.773, 4.724, 20.39], [6.81, 6.517, 23.165], [9.477, 4.77, 24.268], [2.929, 6.522, 24.632], [4.228, 1.267, 24.265], [9.334, 5.902, 20.135], [4.152, 5.345, 15.52], [6.812, 10.019, 23.164], [0.445, 8.272, 22.877], [6.843, 1.137, 18.75], [10.498, 8.444, 13.004], [8.032, 6.659, 17.212], [6.607, 5.381, 18.756], [9.477, 1.273, 24.268], [9.824, 7.483, 21.074], [0.447, 1.276, 22.878], [2.974, 4.767, 22.679], [1.559, 6.521, 23.161], [6.75, 8.535, 18.915], [5.864, 5.42, 16.503], [0.445, 4.772, 22.875], [6.768, 3.015, 21.018], [9.217, 3.112, 20.676], [8.7, 8.489, 13.372], [0.43, 4.012, 17.976], [6.999, 10.048, 21.077], [2.435, 4.948, 16.42], [6.865, 5.527, 13.833], [6.693, 8.112, 13.65], [7.588, 4.648, 17.094], [1.479, 10.404, 16.581], [9.946, 7.132, 9.977], [8.07, 9.48, 11.901], [8.271, 3.693, 18.423], [4.229, 3.912, 14.165], [3.6, 2.197, 16.81], [5.947, 8.465, 20.536], [4.371, 9.629, 14.446], [5.995, 0.182, 13.041], [1.929, 0.674, 12.079], [2.159, 1.517, 16.0], [1.716, 7.478, 13.361], [3.688, 0.115, 12.698], [3.98, 7.058, 16.965], [9.537, 3.595, 13.31], [7.005, 3.305, 15.974], [2.634, 8.873, 12.771], [2.767, 1.075, 14.443], [0.62, 4.819, 16.314], [6.168, 9.768, 14.936], [9.804, 8.935, 19.924]]}, "run_times": ["melt and quench of 2 cells with the learned potential PET-MAD, 64 runs (174 atoms): 2,181 to 5,642 s each on 4 vCPUs (AMD EPYC, Intel Xeon).", "r²SCAN relaxation, 128 runs (174 atoms): 111 to 949 s each on 16 vCPUs (AMD EPYC, Intel Xeon).", "HSE06 single point, 4 runs (174 atoms): 442 to 530 s each on 16 vCPUs (AMD EPYC)."]}